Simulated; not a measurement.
{"formula": "Tb3Co11B4", "space_group": "P6/mmm", "property": "electric field gradients and quadrupole couplings", "method": {"name": "r²SCAN", "program": "our DFT code", "known_error": "In our tests on 74 crystals, none a known magnet or with a U, 83 quadrupole couplings lay typically 10% from the measured ones, but small ones can be far off, and in four salts with nearly degenerate d orbitals Fe's Mössbauer splittings were mostly 1.6 to 3 times too large."}, "notes": ["The gradients are for atoms at rest. Vzz is the tensor's principal value of largest size. A coupling is the size of eQVzz/h, for the isotope's tabulated quadrupole moment Q (Stone, IAEA, INDC(NDS)-0833, 2021). A site's number counts its element's sites in the structure's order.", "The gradients are those of the magnetic state, whose order, uneven filling of the orbitals or slight distortion can give a site a gradient or an asymmetry that the structure's symmetry forbids. Where it makes a site's atoms differ, the largest is given. An NQR line leaves out the hyperfine field of that order, which would split it.", "In our tests on five metals of lanthanides with 4f in the core, each relaxed in both codes, our DFT code's and VASP's gradients at atoms other than the lanthanide and Pt differed by up to a quarter, and small ones and their asymmetries by more.", "Any hyperfine field from the 4f moments of Tb is left out.", "The remaining notes are on the crystal's structure and ground state.", "Tb is calculated as trivalent, with its 4f electrons held in the core, so their moment and levels are left out. Its PAW file is pslibrary's, regenerated with an added f projector that was set by agreement with VASP.", "r²SCAN puts the magnetic metals Cr, Fe and Co too low in energy beside many of their compounds, so one that has been made can seem unstable, most of all where that element is among its competing phases.", "r²SCAN can give a metal moments that are too large, or that the real one lacks, and can choose the wrong order."], "caution": "Some of these results are doubtful; see the notes after them.", "structure": {"cell": {"a": 5.034, "c": 9.665}, "sites": [["Tb", "1a", 0, 0, 0], ["Tb", "2e", 0, 0, 0.3444], ["Co", "2c", "1/3", "2/3", 0], ["Co", "3g", 0.5, 0, 0.5], ["Co", "6i", 0.5, 0, 0.1999], ["B", "4h", "1/3", "2/3", 0.3519]], "relaxed_in": "r²SCAN", "starting_structure": "a calculated one from the Materials Project"}, "values": {"sites": {"Tb1": {"Vzz_1e21_V_per_m2": null}, "Tb2": {"Vzz_1e21_V_per_m2": null}, "Co1": {"Vzz_1e21_V_per_m2": -4.82, "asymmetry": 0.0, "isotope": "59Co", "quadrupole_coupling_size_MHz": 49.0, "highest_NQR_line_MHz": 10.5}, "Co2": {"Vzz_1e21_V_per_m2": 2.21, "asymmetry": 0.97, "isotope": "59Co", "quadrupole_coupling_size_MHz": 22.4, "highest_NQR_line_MHz": 4.33}, "Co3": {"Vzz_1e21_V_per_m2": 0.86, "asymmetry": 0.65, "isotope": "59Co", "quadrupole_coupling_size_MHz": 8.71, "highest_NQR_line_MHz": 1.78}, "B": {"Vzz_1e21_V_per_m2": -0.25, "asymmetry": 0.0, "Vzz_axis": "along c", "isotope": "11B", "quadrupole_coupling_size_MHz": 0.244, "highest_NQR_line_MHz": 0.122}}}, "ground_state": {"method": "r²SCAN", "program": "our DFT code", "energy_above_hull_meV_per_atom": 41, "magnetic_order_without_4f_moments": "ferromagnetic", "kind_of_order_is_decided_in_this_method": false}, "notes_on_the_results": {"notes": ["In 10²¹ V/m², Vzz comes out as +11.7 (asymmetry 0.00) at Tb1 and +23.6 (asymmetry 0.00) at Tb2. That isn't given as a value, since the 4f electrons are frozen as a round shell, which leaves out their own gradient.", "By Löwdin's projections, B's p orbital along the axis of Vzz holds 0.96 electrons, and the two across it 0.92 each on average. These counts move charge from anions to cations, so they compare only between sites with like neighbours, and to about 0.03 electron. In our tests an imbalance of under 0.2 electron followed the gradient poorly.", "At Co1, Co2 and Co3, a coarser mesh of k-points may change the gradient by up to a quarter, or by 0.04 × 10²¹ V/m² where it is small.", "Where the asymmetry is near 1, Vzz's sign and axis say little.", "The remaining notes are on the crystal's structure and ground state.", "The magnetic order is undecided, since the lowest states are too close to rank with confidence."]}, "run_times": {"this_property": ["Our DFT code, r²SCAN single point with electric field gradients, 2 runs (18 atoms, spin-polarised): 49 s (500 k-points) and 87 s (1,183 k-points) on 16 vCPUs (AMD EPYC).", "Our DFT code, r²SCAN single point (18 atoms, 600 k-points, spin-polarised): 55 s on 16 vCPUs (AMD EPYC).", "Together these used 51 vCPU-minutes."]}}